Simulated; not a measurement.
{"formula": "Mg2Au3Al2", "space_group": "C2/m", "property": "relaxed structure and formation energy", "method": {"name": "r²SCAN", "program": "our DFT code", "known_error": "On alloys and other crystals with few anions or none in our tests, it missed measured formation enthalpies by 0.05 eV per atom and volumes by 1.5% on average. Its competing phases and elements may have used any of our builds. Put on one zero, their energies agreed within 0.13 meV per atom in nine of ten, but about one magnetic run in fifty ended in another state."}, "notes": ["A learned potential took the relaxation's first steps, and DFT finished it. No distortion of lower symmetry was looked for, except any that an order of spins or orbitals brings, so the crystal may be unstable against one.", "The values with spin–orbit coupling rest on a further run, with no atom moved. All the others leave it out. In our tests on six compounds, our DFT code and VASP differed by 0.01 eV per atom on average in the coupling's effect on the formation energy.", "The hull is built from a list of measured and predicted phases of these elements, in the same method. Most of those were relaxed by a learned potential and then loosely by DFT, which in a few left the potential's cell as it was.", "In our tests the cohesive energies of 22 transition metals missed by 0.4 eV per atom on average, and a compound carries its elements' errors in proportion.", "The states at the Fermi level are averaged over about 0.1 eV.", "A label such as Au1 counts that element's sites, in the structure's order.", "The formation energy is relative to hcp Mg, fcc Au and fcc Al.", "Our list of phases has no other structure of this formula, so none was compared."], "values": {"formation_energy_eV_per_atom": -0.486, "energy_above_hull_meV_per_atom": 69, "cohesive_energy_eV_per_atom": 3.47, "band_gap_eV": 0.0, "states_at_fermi_level_per_eV_per_atom": 0.32, "unenhanced_sommerfeld_coefficient_mJ_per_K2_per_mol_of_atoms": 0.75, "density_g_per_cm3": 9.09, "volume_Å3_per_atom": 18.1, "magnetic_order": "none", "formation_energy_with_spin_orbit_eV_per_atom": -0.511, "band_gap_with_spin_orbit_eV": 0.0, "states_at_fermi_level_with_spin_orbit_per_eV_per_atom": 0.32, "dimensions_of_bonding": 3, "is_polar": false, "nearest_neighbours_Å": {"Au–Al": 2.5, "Mg–Au": 2.79}, "neighbours": {"Mg": "7 Au (4 at 2.79, 2 at 2.80 and 1 at 2.97 Å), 3 Al (1 at 3.10 and 2 at 3.11 Å) and 3 Mg (1 at 3.27 and 2 at 3.28 Å)", "Au1": "2 Al at 2.67 Å and 6 Mg (4 at 2.79 and 2 at 2.80 Å)", "Au2": "4 Al (1 at 2.50 and 3 at 2.70 Å) and 4 Mg (2 at 2.79, 1 at 2.80 and 1 at 2.97 Å)", "Al": "5 Au (1 at 2.50, 1 at 2.67 and 3 at 2.70 Å), 3 Mg (1 at 3.10 and 2 at 3.11 Å) and 3 Al (2 at 3.16 and 1 at 3.21 Å)"}, "shortest_distances_of_other_pairs_Å": {"Au–Au": 3.27}, "lowest_mixture_of_other_formulas": [{"formula": "MgAu", "space_group": "Pm-3m", "share_of_atoms": 0.571, "formation_energy_eV_per_atom": -0.61, "structure_is_from": "the Materials Project"}, {"formula": "AuAl2", "space_group": "Fm-3m", "share_of_atoms": 0.429, "formation_energy_eV_per_atom": -0.483, "structure_is_from": "the Materials Project"}], "energy_above_that_mixture_meV_per_atom": 69}, "structure": {"cell": {"a": 7.835, "b": 4.527, "c": 7.617, "beta": 110.28}, "sites": [["Mg", "4i", 0.3803, 0, 0.1386], ["Au", "2a", 0, 0, 0], ["Au", "4i", 0.2392, 0, 0.7232], ["Al", "4i", 0.1265, 0, 0.3732]], "relaxed_in": "r²SCAN", "before_relaxation": {"source": "a calculated one from the Alexandria database", "space_group": "P-1", "cell": {"a": 4.469, "b": 4.576, "c": 7.66, "alpha": 75.53, "beta": 74.49, "gamma": 60.98}, "sites": [["Mg", "2i", 0.3748, 0.3817, 0.8628], ["Au", "1a", 0, 0, 0], ["Au", "2i", 0.2492, 0.2352, 0.28], ["Al", "2i", 0.1102, 0.1331, 0.627]]}}, "notes_on_the_results": {"notes": ["The crystal's structure is within 0.1 Å of space group R-3m.", "The crystal's relaxation began in space group P-1 with 7 atoms in the primitive cell, and ended within 0.03 Å of the higher symmetry of space group C2/m.", "No lower state came from starting with parallel spins."]}, "run_times": {"relaxation_and_ground_state": ["The learned potential PET-MAD, first guess at the structure, which DFT may not use (7 atoms): 14 s on 4 vCPUs (AMD EPYC).", "Our DFT code, r²SCAN single point, 2 runs (7 atoms): 10 s (75 k-points, spin-polarised) and 11 s (256 k-points, light settings) on 4 vCPUs (AMD EPYC).", "Our DFT code, r²SCAN single point, 2 runs (7 atoms, 256 k-points, spin-polarised, light settings): 8 to 9 s each on 16 vCPUs (AMD EPYC).", "Our DFT code, r²SCAN relaxation, 2 runs (7 atoms, 7 steps): 15 s (320 k-points) and 29 s (792 k-points) on 16 vCPUs (AMD EPYC).", "Our DFT code, r²SCAN single point with band energies (7 atoms, 405 k-points, bands at 889 k-points): 17 s on 16 vCPUs (AMD EPYC).", "Our DFT code, r²SCAN single point with density of states (7 atoms, 168 k-points, 1,344-point k-mesh for the density of states): 9 s on 16 vCPUs (AMD EPYC).", "Our DFT code, r²SCAN+SOC single point with density of states (7 atoms, 168 k-points, 1,344-point k-mesh for the density of states): 42 s on 16 vCPUs (AMD EPYC).", "Together these used 37 vCPU-minutes."]}}